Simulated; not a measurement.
{"formula": "Ag5Au3S4", "space_group": "P1", "property": "relaxed structure and formation energy", "method": {"name": "r²SCAN", "program": "dft", "known_error": "On compounds other than oxides and halides in our tests, it missed measured formation enthalpies by 0.06 eV per atom and volumes by 1.6% on average. Its competing phases and elements may have used any of our builds. Put on one zero, their energies agreed within 0.13 meV per atom in nine of ten, but about one magnetic run in fifty ended in another state."}, "notes": ["DFT took every step of the relaxation. No distortion of lower symmetry was looked for, except any that an order of spins or orbitals brings, so the crystal may be unstable against one.", "The values with spin–orbit coupling rest on a further run, with no atom moved. All the others leave it out.", "The hull is built from a list of measured and predicted phases of these elements, in the same method. Most of those were relaxed by a learned potential and then loosely by DFT, which in a few left the potential's cell as it was.", "In our tests the cohesive energies of 22 transition metals missed by 0.4 eV per atom on average, and a compound carries its elements' errors in proportion.", "A label such as Ag1 counts that element's sites, in the structure's order.", "The formation energy is relative to fcc Ag, fcc Au and orthorhombic S₈.", "r²SCAN puts Cu's and Ag's filled d levels too high, so such a compound's gap is typically 0.6 to 1.1 eV too narrow, and can close."], "caution": "Some of these results are doubtful; see the notes after them.", "values": {"formation_energy_eV_per_atom": -0.107, "energy_above_hull_meV_per_atom": 35, "cohesive_energy_eV_per_atom": 3.14, "band_gap_eV": 1.28, "gap_is_direct": false, "least_direct_gap_eV": 1.32, "density_g_per_cm3": 7.69, "volume_Å3_per_atom": 22.65, "magnetic_order": "none", "formation_energy_with_spin_orbit_eV_per_atom": -0.101, "band_gap_with_spin_orbit_eV": 1.25, "least_direct_gap_with_spin_orbit_eV": 1.27, "dimensions_of_bonding": 3, "is_polar": true, "nearest_neighbours_Å": {"Au–S": 2.31, "Ag–S": 2.43}, "neighbours": {"Ag1": "3 S (1 at 2.43, 1 at 2.47 and 1 at 3.26 Å, the nearest two 146° apart), 2 Au at 2.85 and 2.97 Å and 2 Ag at 2.91 and 3.00 Å [1 more S at 3.72 Å]", "Ag2": "2 S at 2.43 and 2.46 Å (157° apart), 3 Ag (1 at 2.88, 1 at 2.89 and 1 at 3.00 Å) and 1 Au at 2.92 Å", "Ag3 and Ag5": "2 S at 2.45 to 2.49 Å (144 to 152° apart) and 3 Au at 2.86 to 3.05 Å", "Ag4": "4 S (3 at 2.59 to 2.70 and 1 at 3.10 Å), 3 Ag (1 at 2.88, 1 at 2.89 and 1 at 2.91 Å) and 1 Au at 3.13 Å", "Au1 and Au3": "2 S at 2.31 to 2.33 Å (175 to 177° apart) and 3 Ag at 2.85 to 3.13 Å", "Au2": "2 S at 2.31 and 2.32 Å (174° apart) and 4 Ag at 2.86 to 3.05 Å", "S1": "1 Au at 2.32 Å and 4 Ag (3 at 2.43 to 2.59 and 1 at 3.10 Å)", "S2": "2 Au at 2.31 Å and 2 Ag at 2.45 and 2.49 Å", "S3": "2 Au at 2.32 Å and 3 Ag (1 at 2.46, 1 at 2.48 and 1 at 3.26 Å)", "S4": "1 Au at 2.33 Å and 4 Ag at 2.43 to 2.70 Å"}, "shortest_distances_of_other_pairs_Å": {"Au–Au": 3.42}, "lowest_mixture_of_other_formulas": [{"formula": "AgAuS", "space_group": "Cmce", "share_of_atoms": 0.75, "formation_energy_eV_per_atom": -0.148, "structure_is_from": "our own calculations"}, {"formula": "Ag2S", "space_group": "Cmcm", "share_of_atoms": 0.25, "formation_energy_eV_per_atom": -0.125, "structure_is_from": "the Materials Project"}], "energy_above_that_mixture_meV_per_atom": 35, "lower_form_from_a_second_start": {"space_group": "C2", "cell": {"a": 4.989, "b": 8.216, "c": 13.748, "beta": 91.14}, "sites": [["Ag", "2a", 0, 0, 0], ["Ag", "4c", 0.1262, 0.5658, 0.3902], ["Ag", "4c", 0.1293, 0.2984, 0.8859], ["Au", "2b", 0, 0.8672, 0.5], ["Au", "4c", 0.0112, 0.9378, 0.7524], ["S", "4c", 0.1892, 0.522, 0.1278], ["S", "4c", 0.2163, 0.3523, 0.6311]]}}, "structure": {"cell": {"a": 4.691, "b": 4.791, "c": 12.997, "alpha": 90.72, "beta": 89.98, "gamma": 111.44}, "sites": [["Ag", "1a", 0, 0, 0], ["Ag", "1a", -0.0412, 0.8709, 0.2258], ["Ag", "1a", 0.4368, 0.0564, 0.7531], ["Ag", "1a", 0.3983, 0.4223, 0.1491], ["Ag", "1a", 0.7202, 0.3256, 0.5057], ["Au", "1a", 0.2222, 0.5608, 0.8968], ["Au", "1a", 0.2748, 0.5185, 0.6311], ["Au", "1a", 0.2321, 0.5764, 0.3703], ["S", "1a", 0.4575, 0.8755, 0.0335], ["S", "1a", 0.5867, 0.782, 0.4997], ["S", "1a", 0.9972, 0.2244, 0.764], ["S", "1a", 0.8635, 0.3335, 0.2466]], "relaxed_in": "r²SCAN", "before_relaxation": {"source": "a calculated one from the Materials Project", "space_group": "P1", "cell": {"a": 4.636, "b": 4.813, "c": 13.625, "alpha": 91.31, "beta": 91.02, "gamma": 110.53}, "sites": [["Ag", "1a", 0, 0, 0], ["Ag", "1a", 0.0589, 0.8325, 0.2067], ["Ag", "1a", 0.266, 0.0387, 0.7711], ["Ag", "1a", 0.4455, 0.4164, 0.1529], ["Ag", "1a", 0.6244, 0.2732, 0.4967], ["Au", "1a", 0.1503, 0.5357, 0.896], ["Au", "1a", 0.1518, 0.5208, 0.6366], ["Au", "1a", 0.1803, 0.513, 0.3771], ["S", "1a", 0.4415, 0.8152, 0.0302], ["S", "1a", 0.4931, 0.7345, 0.5135], ["S", "1a", 0.8519, 0.258, 0.763], ["S", "1a", 0.8932, 0.2772, 0.2373]]}}, "notes_on_the_results": {"notes": ["The crystal's relaxation moved far from the starting structure.", "Through its 2 to 4 S, each Ag shares corners with 2 to 12 Ag (Ag–S–Ag 62 to 157°). That count leaves out Au.", "Started from a learned potential's guess instead, DFT relaxes the crystal into another form, with space group C2 and 23.47 Å³ per atom, which is 18 meV per atom lower, and which the energy above the hull doesn't count.", "Neighbours in that form: Ag1 has 2 S at 2.37 Å (171° apart) and 4 Ag (2 at 2.92 and 2 at 2.99 Å). Ag2 has 2 S at 2.46 and 2.50 Å (151° apart) and 3 Au (1 at 2.88, 1 at 2.89 and 1 at 2.97 Å). Ag3 has 2 S at 2.43 and 2.45 Å (159° apart), 1 Au at 2.91 Å and 2 Ag at 2.92 and 2.99 Å. Au1 has 2 S at 2.32 Å (174° apart) and 4 Ag (2 at 2.88 and 2 at 2.97 Å). Au2 has 2 S at 2.31 Å (179° apart) and 2 Ag at 2.89 and 2.91 Å. S1 has 1 Au at 2.31 Å and 3 Ag (1 at 2.37, 1 at 2.43 and 1 at 2.45 Å). S2 has 2 Au at 2.31 and 2.32 Å and 2 Ag at 2.46 and 2.50 Å. The shortest Au–Au distance is 3.52 Å.", "The other values and the later notes are of the crystal, and not of that form.", "Learned potentials relaxed some other structures of this formula and put them higher, and DFT didn't calculate them, so one may still be lower.", "No moments survive from a start with parallel spins.", "The band gap is indirect, from Γ to a point near k = (0.05, 0.04, −0.11). At their nearest, the two edges' k-points lie 0.12 Å⁻¹ apart. The least direct gap lies at a point near k = (0.04, 0.01, −0.14). Here k is in the reciprocal axes of the conventional cell."]}, "run_times": {"relaxation_and_ground_state": ["The learned potential PET-MAD, first guess at the structure, which DFT may not use (12 atoms): 12 s on 4 vCPUs (Intel Xeon).", "r²SCAN single point, 4 runs (12 atoms): from 23 s (40 k-points, spin-polarised) to 38 s (160 k-points) on 4 vCPUs, summing to 2.0 min.", "r²SCAN relaxation, 3 runs (12 atoms, 40 k-points): from 49 s (6 steps) to 55 s (8 steps) on 4 vCPUs (Intel Xeon), summing to 2.6 min.", "r²SCAN relaxation (12 atoms, 160 k-points, 2 steps): 38 s on 16 vCPUs (AMD EPYC).", "r²SCAN single point with band energies, 4 runs (12 atoms, 40 k-points): from 18 s (bands at 31 k-points) to 43 s (bands at 157 k-points) on 4 vCPUs, summing to 2.1 min.", "r²SCAN+SOC single point with band energies (12 atoms, 24 k-points, bands at 13 k-points): 35 s on 4 vCPUs (AMD EPYC 9R45).", "Together these used 40 vCPU-minutes."]}}